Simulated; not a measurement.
{"molecule": "dmae", "what": "The cross section and rate for the ionisation of 2-dimethylaminoethoxyl radical by electrons, with its polarisability, in the gas", "formula": "C4H10NO", "smiles": "CN(C)CC[O]", "about": "Each species is calculated as one molecule in vacuum, in its lowest form found. Molecules are chosen to fill series, and some have never been made.", "method": {"structure": "The lowest form found of the neutral, a doublet, from starts that the learned potential OrbMol-v2 proposed. It was relaxed in ωB97X-D3(BJ), in PySCF.", "cross_section": "The binary-encounter-Bethe (BEB) model of Kim and Rudd (Phys. Rev. A 50, 3954), a formula with no fitted constant, on the binding and kinetic energies of Hartree–Fock orbitals from PySCF 2.15.1. Those are in def2-TZVP. The level with the largest share (85%) of the orbital that ωB97X-D3(BJ)'s ion lacks is moved to ωB97M-V's vertical ionisation energy, as is any that lies above that, and the others keep Hartree–Fock's energies, which are often too deep. The rates depend strongly on those levels, so they're rougher than the peak. It's the total over all the ions that a collision gives, but leaves out excitation followed by autoionisation. Orbitals of like energies are listed together.", "on_G₀W₀'s_levels": "The same sum, on ωB97X-D3(BJ)'s orbitals in that basis, with their binding energies from PySCF's G₀W₀ (density-fitted, by analytic continuation), and with no level moved. Each estimates a band of the photoelectron spectrum, without spin–orbit coupling, though beyond about 20 eV a real band often breaks up into satellites. Levels that DFT puts deeper than 40 eV only keep DFT's energies, and are marked so. A level's make-up is Löwdin's, in the free atoms' orbitals. Each spin has levels of its own, which only roughly stand for the ion's multiplets.", "dipole_and_polarisability": "ωB97M-V without its VV10 term, in PySCF, with all electrons in x2c-TZVPPall and diffuse functions. The polarisability is the electronic part alone, from the dipole in small static fields."}, "checks_against_measurements": ["On 13 measured peak cross sections of main-group molecules (etchants, CO2 and halides of Si, Ga, Ge and Sn), BEB on Hartree–Fock's levels is off by a mean of 1.54 Å² (20.6%), and it misses the limits that were set beforehand (20% in values, 50% in their differences, and 85% of those with the right sign). Its mean signed error is -9.8%, and its largest is 3.71 Å². Its differences between related molecules are 38% off, and 10 of the 11 that are clearly not zero have the right sign. On those 13, BEB on G₀W₀'s levels is off by 22.7%, and misses the limits too. On 7 more (alcohols, oxides of nitrogen and C2H2), which are too few to judge, the two are off by 12.5% and 20.6%, or 16.1% and 19.5% with a rough value for SiMe4.", "The rates, and the cross sections away from the peak, aren't checked.", "On 240 measured photoelectron bands up to 20 eV, of 50 small closed-shell molecules with no metal (matched in order), G₀W₀ is off by a mean of 0.24 eV (1.6%) and at most 1.0 eV, which passes the limit of 3% that was set beforehand. On 58 measured first bands of closed shells, many with heavy atoms, G₀W₀ is off by a mean of 0.15 eV (1.3%) and at most 0.5 eV, which passes the limit of 3% that was set beforehand. Radicals' aren't checked.", "On 16 measured polarisabilities (of hydrides, halides, three metallocenes and OsO4), ωB97M-V is off by a mean of 0.31 Å³ (3.6%), which passes the limit of 6% that was set beforehand, as do its trends. It had no case like this one, so this counts as unchecked."], "vertical_ionisation_energy_eV": {"ωB97M-V": 8.23, "PBE0-D3(BJ)": 8.09, "r²SCAN-D4": 8.02, "B2GP-PLYP-D3(BJ)": 8.21, "CCSD(T)": 8.33}, "Hartree–Fock_orbitals_[binding_eV,kinetic_eV,electrons]": [[9.3, 46.1, 1], [9.5, 44.8, 1], [11.8, 52.2, 1, "moved to the ionisation energy"], [12.5, 48.5, 1], [13.6, 41.8, 1], [13.9, 36.2, 4], [14.2, 32.7, 3], [14.8, 29.5, 2], [16.2, 43.4, 2], [16.6, 36.9, 2], [17.0, 39.1, 1], [17.1, 32.2, 1], [17.7, 32.3, 1], [17.7, 41.4, 1], [18.3, 30.6, 1], [18.4, 35.9, 1], [19.2, 46.9, 1], [21.3, 39.9, 2], [23.7, 42.7, 2], [25.9, 36.7, 2], [26.9, 40.3, 2], [33.5, 48.5, 2], [35.1, 64.5, 1], [38.4, 75.3, 1], [306.4, 436.0, 8], [423.1, 601.8, 2], [560.3, 794.5, 2]], "BEB_cross_section_Å²": {"10 eV": 0.202, "12 eV": 0.601, "15 eV": 1.43, "20 eV": 4.04, "30 eV": 8.52, "50 eV": 12.6, "70 eV": 13.8, "100 eV": 13.7, "200 eV": 11.1, "500 eV": 6.66, "1000 eV": 4.07}, "its_peak": {"eV": 81, "Å²": 13.9}, "BEB_rate_coefficient_for_Maxwellian_electrons_m³_per_s": {"kT = 2 eV": {"value": 3.3e-16, "with_the_methods'_highest_and_lowest_ionisation_energies": [3.2e-16, 3.5e-16]}, "kT = 3 eV": {"value": 2.4e-15, "with_the_methods'_highest_and_lowest_ionisation_energies": [2.3e-15, 2.5e-15]}, "kT = 5 eV": {"value": 1.5e-14, "with_the_methods'_highest_and_lowest_ionisation_energies": [1.5e-14, 1.6e-14]}, "kT = 10 eV": {"value": 8.5e-14, "with_the_methods'_highest_and_lowest_ionisation_energies": [8.5e-14, 8.6e-14]}}, "on_G₀W₀'s_levels": {"G₀W₀_levels_[binding_eV,kinetic_eV,electrons,make-up]": [[8.6, 48.8, 1, "57% N 2p"], [8.8, 47.1, 1, "60% N 2p"], [9.8, 57.5, 1, "75% O 2p"], [10.4, 57.8, 1, "72% O 2p"], [11.5, 56.9, 1, "55% O 2p, 20% C 2p"], [13.2, 39.8, 2, "45% C 2p, 30% H 1s"], [13.4, 35.3, 3, "52% C 2p, 32% H 1s"], [13.5, 32.3, 1, "56% C 2p, 36% H 1s"], [13.5, 35.6, 1, "61% C 2p, 22% H 1s"], [14.0, 31.7, 2, "57% C 2p, 32% H 1s"], [14.5, 44.7, 2, "40% C 2p, 33% O 2p"], [15.1, 34.0, 1, "50% C 2p, 25% H 1s"], [15.2, 39.0, 2, "44% C 2p, 23% O 2p"], [15.8, 31.6, 1, "52% C 2p, 20% H 1s"], [16.1, 35.5, 1, "50% C 2p"], [16.5, 32.1, 2, "50% C 2p, 22% H 1s"], [16.8, 29.5, 2, "54% C 2p, 20% H 1s"], [19.2, 40.0, 2, "33% H 1s, 26% C 2p"], [21.0, 43.2, 2, "29% C 2s, 26% H 1s"], [23.4, 39.0, 3, "46% C 2s, 27% H 1s"], [23.9, 41.5, 1, "46% C 2s, 21% H 1s"], [28.9, 51.4, 2, "39% N 2s, 24% C 2s"], [29.9, 63.2, 1, "48% O 2s, 23% C 2s"], [31.2, 70.6, 1, "61% O 2s"], [280.5, 435.5, 8, "99% C 1s", "DFT's"], [392.4, 601.4, 2, "100% N 1s", "DFT's"], [523.0, 793.9, 2, "100% O 1s", "DFT's"]], "BEB_cross_section_Å²": {"10 eV": 0.196, "12 eV": 0.661, "15 eV": 1.82, "20 eV": 5.05, "30 eV": 10.1, "50 eV": 14.5, "70 eV": 15.6, "100 eV": 15.3, "200 eV": 12.4, "500 eV": 7.35, "1000 eV": 4.47}, "its_peak": {"eV": 78, "Å²": 15.6}, "BEB_rate_coefficient_for_Maxwellian_electrons_m³_per_s": {"kT = 2 eV": 3.7e-16, "kT = 3 eV": 2.9e-15, "kT = 5 eV": 1.9e-14, "kT = 10 eV": 1e-13}, "agreement": "Its first level, at 8.60 eV, is 4% above ωB97M-V's vertical ionisation energy. Its peak is 13% above that on Hartree–Fock's levels, and its rate at kT = 3 eV is 20% above theirs."}, "in_ωB97M-V": {"dipole_moment_D": 2.21, "mean_polarisability_Å³": 10.9}, "atoms_in_ωB97X-D3(BJ)_Å": "C 0.000 0.000 0.000; N 0.055 1.446 0.090; C -1.063 2.102 -0.561; C 1.336 1.995 -0.220; C 1.757 1.979 -1.758; O 1.808 0.713 -2.209; H 0.775 -0.445 0.642; H 0.170 -0.355 -1.039; H -0.983 -0.356 0.344; H -0.982 3.193 -0.437; H -1.123 1.876 -1.646; H -2.005 1.774 -0.095; H 1.368 3.059 0.069; H 2.113 1.453 0.339; H 1.037 2.619 -2.310; H 2.759 2.460 -1.750", "run_times": ["ωB97X-D3(BJ) relaxations of a neutral species, with its vibrations, and its single points in four functionals and with spin–orbit coupling, and its ions at that structure, its Hartree–Fock orbitals and its dipole in small fields, in PySCF (16 atoms): 694 s on 8 vCPUs (AMD EPYC).", "ωB97X-D3(BJ) single points of a neutral and its cation, with the neutral's Hartree–Fock orbitals and G0W0 levels, in PySCF (16 atoms): 86 s on 4 vCPUs (AMD EPYC)."]}